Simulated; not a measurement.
{"formula": "C10H10BCl3CuF4N2S2", "space_group": "P-1", "property": "effective masses", "method": {"name": "r²SCAN+rVV10 without spin–orbit coupling or phonons, as the bare bands' conductivity masses, averaged over each edge's carriers at 300 K", "program": "The DFT code and BoltzTraP2 26.3.1"}, "notes": ["A carrier's mass is the harmonic mean over directions.", "The distance to the next band is the least at one k-point, among the states within 0.1 eV of the edge.", "The moments are held in their order, which a real crystal may have lost at 300 K. Another order, even of nearly the same energy, can halve or double a heavy mass.", "Values are capped at 50 mₑ. A heavier mass is only rough, and the interpolation's noise can make it far too light.", "Coordinates of k are in the reciprocal axes of the conventional cell.", "The remaining notes are on the crystal's structure and ground state.", "r²SCAN binds monovalent Cu in halides too weakly against divalent Cu and the metal, by 0.3 to 0.5 eV for each Cu atom in our tests against measurement. So it makes the real CuCl, CuBr and CuI unstable, and halides with less Cu too stable.", "Without a U, the gap in r²SCAN+rVV10 of a compound with moments on an open d shell can be several times too narrow.", "r²SCAN+rVV10 can choose the wrong magnetic order, or give one to a crystal that really has none."], "caution": "Some of these results are doubtful; see the notes after them.", "structure": {"cell": {"a": 5.889, "b": 9.765, "c": 14.108, "alpha": 94.8, "beta": 94.57, "gamma": 99.43}, "sites": [["N", "2i", 0.128, 0.1839, 0.1154], ["N", "2i", 0.1977, 0.6633, 0.4328], ["H", "2i", 0.0161, 0.0546, 0.6205], ["H", "2i", 0.0293, 0.3697, 0.1606], ["H", "2i", 0.0643, 0.4544, 0.3944], ["H", "2i", 0.0816, 0.1399, 0.8424], ["H", "2i", 0.2237, -0.0048, 0.0732], ["H", "2i", 0.2841, 0.4923, 0.6997], ["H", "2i", 0.2593, 0.2359, 0.0814], ["H", "2i", 0.2917, 0.7496, 0.7518], ["H", "2i", 0.3173, 0.8735, 0.4698], ["H", "2i", 0.3405, 0.6392, 0.4702], ["Cu", "2i", 0.2754, 0.5848, 0.988], ["B", "2i", 0.2897, 0.2379, 0.4088], ["C", "2i", 0.0053, 0.1641, 0.6204], ["C", "2i", 0.0081, 0.7423, 0.8374], ["C", "2i", 0.0358, 0.56, 0.3876], ["C", "2i", 0.0635, 0.0275, 0.839], ["C", "2i", 0.1041, 0.045, 0.113], ["C", "2i", 0.154, 0.409, 0.6635], ["C", "2i", 0.176, 0.2686, 0.6687], ["C", "2i", 0.1801, 0.8088, 0.7891], ["C", "2i", 0.1799, 0.7984, 0.4303], ["C", "2i", 0.2062, 0.9536, 0.7884], ["S", "2i", 0.4148, 0.2385, 0.7414], ["S", "2i", 0.4145, 0.0299, 0.7171], ["Cl", "2i", 0.0204, 0.383, 0.9216], ["Cl", "2i", 0.4514, 0.8081, 0.0205], ["Cl", "2i", 0.4825, 0.4618, 0.1222], ["F", "2i", 0.0507, 0.2344, 0.4007], ["F", "2i", 0.3432, 0.1265, 0.4575], ["F", "2i", 0.3724, 0.2343, 0.3192], ["F", "2i", 0.3968, 0.3654, 0.4629]], "relaxed_in": "r²SCAN+rVV10", "starting_structure": "a measured one from the Crystallography Open Database"}, "values": {"electron_mass_mₑ": 49, "electron_masses_by_direction_mₑ": {"at 9° from [110]": 21, "at 19° from [1−10]": "over 50", "normal to the ab plane": "over 50"}, "electron_density_of_states_mass_mₑ": 12, "effective_density_of_conduction_states_at_300_K_per_cm3": 1.1e+21, "conduction_bottom_at": "zone-boundary point k = (−0.5, 0.5, 0.5)", "distance_to_the_next_conduction_band_of_its_spin_eV": 1.15, "hole_mass_mₑ": "over 50", "hole_masses_by_direction_mₑ": {"at 4° from a": "over 50", "at 5° from b": "over 50", "normal to the ab plane": "over 50"}, "hole_density_of_states_mass_mₑ": 18, "effective_density_of_valence_states_at_300_K_per_cm3": 1.9e+21, "valence_top_at": "zone-boundary point k = (0, 0, 0.5)", "distance_to_the_next_valence_band_of_its_spin_eV": 0.19}, "ground_state": {"method": "r²SCAN+rVV10", "program": "dft", "energy_above_hull_meV_per_atom": 172, "magnetic_order": "antiferromagnetic"}, "notes_on_the_results": {"notes": ["Electrons, whose edge lies at the zone-boundary point k = (−0.5, 0.5, 0.5): 20.6 mₑ at 9° from [110], 81 at 19° from [1−10] and over 100000 normal to the ab plane, with a harmonic mean of 49.3. Their density-of-states mass, with all bands and valleys, is 12.1 mₑ. At the edge's own wavevector, the next band of its spin lies 1.17 eV higher. Among the states within 0.1 eV of the edge, that vertical distance falls to about 1.15 eV.", "Holes, whose edge lies at the zone-boundary point k = (0, 0, 0.5): 160 mₑ at 4° from a, 340 at 5° from b and over 100000 normal to the ab plane, with a harmonic mean of 330. Their density-of-states mass, with all bands and valleys, is 17.6 mₑ. At the edge's own wavevector, the next band of its spin lies 0.19 eV lower. Among the states within 0.1 eV of the edge, that vertical distance is no smaller.", "HSE06 puts the valence top at zone-boundary point k = (0, 0.5, −0.5), so the holes' masses may differ from these.", "The gap of these bands, 1.33 eV, is well under HSE06's, 3.00, but HSE06 can overstate the gaps of such compounds, so either may be the nearer."], "on_the_method": {"known_error": "We have no test on magnets or on bands as narrow as its electrons' and holes', whose masses depend strongly on the functional, and whose real carriers often hop as small polarons."}}, "run_times": {"this_property": ["r²SCAN+rVV10 single point with band energies, 5 runs (66 atoms, 56 k-points, spin-polarised): from 2.1 min (bands at 1 k-point) to 16 min (bands at 320 k-points) on 16 vCPUs (AMD EPYC), summing to 37 min.", "BoltzTraP2, band interpolation and Boltzmann transport (66 atoms, 10 bands, 43 irreducible k-points): 3 s on 4 vCPUs (AMD EPYC).", "Together these used 9.8 vCPU-hours."]}}